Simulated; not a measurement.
{"film": "amorphous In–Ga–Zn oxide (In:Ga:Zn = 3:1:2)", "defect": "one H in an oxygen vacancy", "method": "Plane-wave PAW DFT in VASP 6.6.1, with the potentials In_d, Ga_d_GW, Zn, O and H, at 450 eV, in a periodic amorphous cell of about 72 metal atoms, made self-consistent at the one k-point (¼, ¼, ¼). Each run begins with a rough one in PBEsol, which in a charged cell gives a BRMIX warning, as it starts from neutral atoms. Every run is a single point at a structure that r²SCAN relaxed in our DFT code, in a cell that a learned potential had quenched. A defect's structure is a minimum from a search about one site. It needn't be the lowest there, nor its charge the stable one. The cell has one defect for about 100 O, and a uniform background cancels any charge. Its O are matched to the perfect film's by the least movement, which also names any vacant site, and a distance from the defect is from the nearest of that site and its H. r²SCAN and LAK are meta-GGAs, and HSE06 is a screened hybrid. A quadrupole coupling, as NMR sees it, is C_Q = eQV_zz/h, where V_zz is the largest principal value in size of the electric field gradient at the nucleus, with the atoms at rest and no spin. η is that tensor's asymmetry, from 0 to 1, and near 1 the sign of C_Q means little. Q is 2.85783 for ²H, −25.58 for ¹⁷O, 772 for ¹¹⁵In, 107 for ⁷¹Ga and 122 for ⁶⁷Zn, in mb (Pyykkö, Mol. Phys. 116, 1328, 2018), the last good to 8%. The cores are frozen, so their polarisation is left out. The atoms described are any H, any hydroxyl's O, the nearest metal to any H on metal and, where electrons are trapped, the nearby metal or pair of metals whose spheres gain most s electrons in r²SCAN. Beside an H, those must also match the metals that hold the electrons in our DFT code. If that leaves no O or no metal, the most changed one is added, which is that within 4 Å whose 1s level the defect moves most, up or down. In, Ga and Zn count as bonded to O within 2.65, 2.35 and 2.5 Å, and to H within 2.45, 2.2 and 2.25, and H to O within 1.3.", "film's_making": "The film is modelled by 7 cubic, periodic and stoichiometric cells of 168 atoms, with no surface and no hydrogen of their own. A learned potential cooled each from a melt, at 10 K/ps from 1,900 to 700 K, at no pressure. 1 more of this film's cells was dropped for beginning to crystallise. r²SCAN relaxed the cells to zero pressure, though a cube keeps a shear stress of about 1 GPa, and aged them: it put a vacancy (neutral, and +2) or a proton at each O, or a hydride beside each metal atom, relaxed, undid that and relaxed again, and kept any form that was over 0.04 eV lower with no O–O or metal–metal bond. A wider search can still find lower ones. A sputtered or ALD film isn't made so, and its structure may differ.", "known_errors": "Against PySCF's r²SCAN with all electrons in 11 small molecules, the gradients at In, Ga and Zn were on average 10 to 12% too small with the usual potentials, and 2 to 4% with semicore ones, which free the next s and p shells. With either they were about 4% too small at O, and 3% too large at H. In four cells of amorphous InGaZnO₄, semicore potentials raised In's by 10%, Ga's by 9% and Zn's by 4%. No value here is corrected for that. In five defects' cells with the usual potentials, a cutoff of 600 eV or four k-points moved an element's in r²SCAN by under 1% on average. No larger cell was tried, and no second code has repeated a film.", "lab_check": "Against seven measured couplings of Zn, Ga and O in crystalline oxides and hydroxides, r²SCAN's median miss was 20%, which misses our bar of 15%, LAK's 20% and HSE06's 18%. r²SCAN's were 20 to 26% too small at three Ga, 43% at the one Zn, and up to 17% too large at three O. With semicore potentials, which we tried afterwards, its median miss was 18%. We found none at In or H, or in a film.", "series": "Quadrupole couplings: single H atoms in oxygen vacancies in amorphous In–Ga–Zn oxide (In:Ga:Zn = 3:1:2)", "cell": {"name": "cell 5, site 86", "atoms_with_no_defect": "In36 Ga12 Zn24 O96", "side_Å": 13.01, "film's_density_g/cm³": 6.19}, "charge": "+1", "hydrogen_is": "H on metal", "metals_about_the_vacant_site_in_the_perfect_film": "In4", "atoms_within_4_Å_of_the_defect_or_described_below,_by_their_numbers_in_this_cell,_xyz_in_Å": "the vacant site: -0.23 0.09 0.17; H 167: 0.00 0.00 0.00; In 10: 0.60 -0.19 -1.66; O 122: -1.60 0.00 1.83; In 32: -0.08 -1.52 1.79; In 21: 1.69 1.41 0.81; In 2: -2.13 1.54 0.35; O 151: -0.26 2.42 1.12; O 119: 1.25 0.12 2.45; O 94: 1.66 1.73 -1.30; O 97: 1.29 -2.56 0.35; O 166: -0.15 -2.09 -2.17; O 105: -1.31 -2.83 0.73; O 110: -2.14 1.78 -1.73; Ga 38: -0.31 -3.24 -0.75; O 107: 2.53 -0.94 -2.10; In 29: -0.62 1.56 3.24; O 83: 3.45 0.11 0.23; O 138: 0.08 0.32 -3.56; Ga 46: -3.42 -0.40 2.10; Zn 55: 3.40 0.85 -1.62; O 153: -4.06 0.52 0.65", "about_this_form": ["This form is a minimum in r²SCAN, but not in HSE06. Relaxing it in HSE06 in our DFT code led to another structure, with a move of 0.6 Å. All values here, HSE06's included, are at r²SCAN's structure.", "The film doesn't go back once this defect is undone, so its changes include a lasting rearrangement."], "nuclei": [{"nucleus": "²H of atom 167", "is": "an H on metal", "neighbours_(and_how_many_O_each_metal_has)": "In at 1.77 Å (4 O), In at 2.34 Å (5 O), In at 2.35 Å (5 O); nearest O at 2.43 and 2.68 Å", "C_Q_MHz": {"r²SCAN": 0.05, "LAK": 0.052, "HSE06": 0.05}, "η": {"r²SCAN": 0.12, "LAK": 0.12, "HSE06": 0.11}}, {"nucleus": "¹⁷O of atom 105", "is": "the most changed O within 4 Å", "neighbours_(and_how_many_O_each_metal_has)": "Ga at 1.83 Å (5 O), In at 2.09 Å (5 O), In at 2.10 Å (5 O)", "from_the_defect_Å": 3.17, "in_the_perfect_film": "Ga at 1.86 Å (4 O), In at 2.09 Å (5 O), In at 2.13 Å (5 O)", "moved_from_there_Å": 0.17, "in_the_perfect_film_in_r²SCAN": {"C_Q_MHz": 4.62, "η": 0.42}, "C_Q_MHz": {"r²SCAN": 4.27, "LAK": 3.8, "HSE06": 4.59}, "η": {"r²SCAN": 0.1, "LAK": 0.15, "HSE06": 0.08}}, {"nucleus": "¹¹⁵In of atom 10", "is": "the nearest metal to an H on metal", "neighbours": "O at 2.04, 2.10, 2.12 and 2.23 Å; H at 1.77 Å; nearest metal Zn at 2.99 Å", "from_the_defect_Å": 1.77, "in_the_perfect_film": "O at 2.02, 2.08, 2.08, 2.14 and 2.21 Å; nearest metal Zn at 2.97 Å", "moved_from_there_Å": 0.06, "in_the_perfect_film_in_r²SCAN": {"C_Q_MHz": 145, "η": 0.59}, "C_Q_MHz": {"r²SCAN": -253, "LAK": -250, "HSE06": -264}, "η": {"r²SCAN": 0.71, "LAK": 0.7, "HSE06": 0.72}}], "other_atoms_within_4_Å": {"columns": "the atom (and its neighbours), its distance from the defect in Å, C_Q in MHz in the perfect film in r²SCAN, the same here in r²SCAN, LAK and HSE06, and η here in r²SCAN", "rows": ["O 122 (In3Ga) 2.16 -2.61 2.71 2.58 2.82 0.54", "In 32 (5 O and 1 H, was 5 O) 2.29 324 -169 -168 -180 0.39", "In 21 (5 O and 1 H, was 6 O) 2.34 184 151 149 160 0.42", "In 2 (5 O, was 6 O) 2.39 210 -125 -123 -132 0.76", "O 151 (In4) 2.51 -2.99 2.39 2.23 2.55 0.77", "O 119 (In3Ga, was In2Ga) 2.72 -3.31 -2.38 -2.27 -2.48 0.94", "O 94 (In2Zn2) 2.73 -1.68 -1.60 -1.50 -1.73 0.63", "O 97 (InGaZn) 2.89 3.46 2.63 -2.45 2.80 0.95", "O 166 (In2Ga) 3.02 4.75 4.44 4.04 4.70 0.89", "O 110 (In2Zn) 3.18 5.47 4.90 4.64 5.10 0.42", "Ga 38 (5 O, was 4 O) 3.33 -13.5 22.6 22.9 -23.3 0.98", "O 107 (In2Zn2) 3.42 2.17 2.41 2.25 2.52 0.46", "In 29 (6 O, was 5 O) 3.42 122 -217 -215 -231 0.95", "O 83 (In3Zn) 3.46 -1.30 -1.26 -1.13 -1.44 0.79", "O 138 (In2Ga) 3.57 5.19 4.96 4.59 5.22 0.62", "Ga 46 (4 O) 3.76 16.0 -17.4 -17.4 -18.3 0.06", "Zn 55 (4 O) 3.86 -26.1 -26.3 -26.5 -27.6 0.38", "O 153 (In2GaZn) 3.88 2.96 3.75 3.44 3.99 0.57"]}, "run_times": ["r²SCAN ground state, with core levels and field gradients, in VASP, 2 runs (168 atoms): 627 to 683 s each on 16 vCPUs (AMD EPYC, Intel Xeon).", "LAK ground state, with core levels and field gradients, in VASP (168 atoms): 662 s on 16 vCPUs (Intel Xeon).", "HSE06 ground state, with core levels and field gradients, in VASP (168 atoms): 2,766 s on 16 vCPUs (AMD EPYC)."]}